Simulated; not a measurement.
{"formula": "KMnSb", "space_group": "P4/nmm", "property": "refractive index and optical absorption", "method": {"name": "r²SCAN+rVV10 by independent particles, moved to HSE06's gap, without excitons, local fields, phonons or spin–orbit coupling", "program": "dft", "known_error": "We have no test on magnets, and in our tests on 54 other crystals with direct gaps over 1.2 eV, it missed the refractive index measured below the gap by 3% on average."}, "notes": ["In a magnet one shift for all transitions is crude, and those within an ion's own shell, which colour many such crystals, are missing. If p, d or f levels of Sb form a band edge, spin–orbit coupling mixes them, which can shrink the spread between polarisations.", "Spin–orbit coupling, which is left out, narrows the band gap by an estimated 0.10 eV, and may move the onsets by as much.", "The onsets share the error of HSE06's gap. We have no test on such magnets, and in our tests on 44 magnetic insulators of 3d metals HSE06 missed the measured gap by 0.7 eV on average.", "The remaining notes are on the crystal's structure and ground state.", "Without a U, the gap in r²SCAN+rVV10 of a compound with moments on an open d shell can be several times too narrow.", "With spin–orbit coupling a gap in r²SCAN+rVV10 is usually too narrow, so it needn't be nearer the real one than the gap without.", "r²SCAN+rVV10 can choose the wrong magnetic order, or give one to a crystal that really has none."], "caution": "Some of these results are doubtful; see the notes after them.", "values": {"refractive_index_at_long_wavelengths": 2.79, "electronic_permittivity": 7.76, "refractive_index_at_589_nm": 3.53, "refractive_index_at_589_nm_by_polarisation": {"across c": 3.72, "along c": 3.13}, "birefringence_at_long_wavelengths": 0.233, "birefringence_at_589_nm": 0.583, "abbe_number": null, "onset_of_direct_absorption_at_1_per_μm_eV": 1.83, "onset_above_band_gap_eV": 0.07, "onset_of_direct_absorption_at_10_per_μm_eV": 2.31, "direct_absorption_at_589_nm_per_μm": 2.9, "efficiency_of_an_ideal_solar_cell_0.5_μm_thick_by_direct_absorption_percent": 24.6}, "structure": {"origin_choice": 2, "cell": {"a": 4.626, "c": 8.114}, "sites": [["K", "2c", 0.25, 0.25, 0.3492], ["Mn", "2a", 0.75, 0.25, 0], ["Sb", "2c", 0.25, 0.25, 0.8073]], "relaxed_in": "r²SCAN+rVV10", "starting_structure": "a measured one from the Crystallography Open Database"}, "ground_state": {"method": "r²SCAN+rVV10", "program": "dft", "energy_above_hull_meV_per_atom": 0, "magnetic_order": "antiferromagnetic"}, "notes_on_the_results": {"notes": ["Every transition is moved up by 0.52 eV, which makes the least direct gap 1.77 eV, as in HSE06. That is also its band gap, to within 0.02 eV.", "The transition across r²SCAN+rVV10's least direct gap, at Γ, is allowed: its Kane energy 2|p|²/m is 1.29 eV, as a mean over polarisations (1.9 across c and 0.00 along c). That is summed over the 2 transitions within about 0.03 eV of the lowest.", "Some polarisation reaches 1 per μm at 1.80 eV, and at 2.14 eV all of them do, a spread of 0.34 eV. By axis, it is first reached at 1.80 eV across c and 2.14 eV along c.", "Up to 9 eV, the mean ε₂, smoothed, has peaks of 10 at 3.0 eV, 12 at 3.6 eV and 7.2 at 6.1 eV.", "Light of 589 nm lies above the direct gap, so the index there is the real part of a complex one, which we haven't tested and which can change fast with the wavelength. The mean index rises by 0.4550 from 656 to 486 nm, for an Abbe number of 5.6, which doesn't count, since the crystal absorbs at or near those wavelengths.", "Sunlight (AM1.5G) offers 20.7 mA/cm² above the band gap of 1.76 eV, of which a film 500 nm thick on a mirror, with no reflection at its front, absorbs 18.3. With only the radiative loss of a perfect absorber with that gap, a film's efficiency would be 24.6%."]}, "run_times": {"this_property": ["HSE06 single point with band energies (6 atoms, 75 k-points, bands at 6 k-points, spin-polarised): 30 s on 16 vCPUs (AMD EPYC).", "r²SCAN+rVV10 single point with independent-particle optics, 2 runs (6 atoms, 216 k-points, spin-polarised): 54 s (1 k-point for the optics, 21 empty bands) and 5.5 min (42 empty bands) on 4 vCPUs (AMD EPYC).", "Together these used 34 vCPU-minutes."]}}